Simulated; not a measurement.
{"formula": "NaOsO3", "space_group": "Pnma", "property": "the elastic constants, and the bulk, shear and Young's moduli, in a hybrid", "method": {"name": "small strains in a hybrid, starting from the crystal as relaxed in r²SCANh", "program": "dft", "run_in": "r²SCANh", "as_run": ["The DFT code strained the relaxed crystal in r²SCANh. Its stresses aren't corrected for its coarse k-mesh, since we make no such correction for a magnetic insulator."], "in_general": "The crystal is strained slightly along each independent direction, in the hybrid that relaxed it and its own magnetic order. Each cell's atoms are relaxed on a coarse k-mesh, and r²SCAN's change of stress on a fine one corrects for that, except in a magnetic or correlated insulator, or where a strain nearly closes r²SCAN's gap. The moduli are Hill's means at 0 K. The DFT code relaxes the crystal and each strained cell's atoms, and gives the stresses. Our own scripts combine them and fit the constants."}, "notes": ["The DFT code strained the relaxed crystal in r²SCANh. Its stresses aren't corrected for its coarse k-mesh, since we make no such correction for a magnetic insulator."], "structure": {"cell": {"a": 5.363, "b": 7.546, "c": 5.304}, "sites": [["Na", "4c", 0.0375, 0.25, 0.4914], ["Os", "4a", 0, 0, 0], ["O", "4c", 0.4864, 0.25, 0.5801], ["O", "8d", 0.2093, 0.5408, 0.7078]], "relaxed_in": "r²SCANh", "starting_structure": "a calculated one from the Materials Project"}, "values": {"bulk_modulus_in_GPa": 173, "shear_modulus_in_GPa": 104, "Young's_modulus_in_GPa": 259}, "notes_on_the_results": {"notes": ["Elastic constants in GPa (atoms relaxed under strains of about 1%, x along a and y in the plane of a and b): C₁₁ = 310, C₁₂ = 77.3, C₁₃ = 153, C₂₂ = 391, C₂₃ = 59.2, C₃₃ = 280, C₄₄ = 77.1, C₅₅ = 162, C₆₆ = 83.1.", "A polycrystal, by Hill's mean: bulk modulus 173 GPa, shear modulus 104 GPa, Young's modulus 259 GPa, Poisson's ratio 0.25."]}, "run_times": {"this_calculation": ["r²SCANh relaxation in a fixed cell for the elastic constants, 7 runs (20 atoms, 32 k-points, spin-polarised): from 31 s (1 step) to 2.1 min (4 steps) on 16 vCPUs, summing to 8.5 min."]}}